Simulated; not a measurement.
{"formula": "CuPN2", "space_group": "I-42d", "property": "Seebeck coefficient against doping and temperature", "of": {"carriers": "electrons"}, "method": {"name": "Boltzmann equation at a constant relaxation time, on r²SCAN's bands with spin–orbit coupling", "program": "The DFT code and BoltzTraP2 26.3.1", "known_error": "In our only tests with gaps over 1 eV in r²SCAN, on three oxides and TiCoSb, whose gaps reach 2.2 eV, it fell short of all 14 measured coefficients, typically by a third."}, "notes": ["BoltzTraP2 interpolated the bands from 155 k-points that symmetry leaves distinct, and misses further points near the edges by about 1 meV.", "Each mass is that of one parabolic band with as many electrons and the same conductivity or Seebeck coefficient.", "The values without an axis are for grains of all orientations side by side.", "While one sign of carrier conducts, the coefficient depends on how the relaxation time changes with energy, and not on its length. The second set of values has scattering in proportion to the density of states, which in doped crystals missed measurements by more, nearly always falling short, and sometimes had the wrong sign.", "Doping only moves the Fermi level in the static crystal's bands, which is crude at 10²¹ per cm³. Phonon drag and polarons are left out, and whether the crystal can be so doped or so heated isn't calculated.", "The remaining notes are on the crystal's structure and ground state.", "The gap in r²SCAN is typically 20 to 30% too narrow, by our tests."], "caution": "Some of these results are doubtful; see the notes after them.", "values": {"net_doping_per_cm3": [1e+18, 1e+19, 1e+20, 1e+21], "seebeck_coefficient_microvolt_per_K": {"300 K": [-383, -194, -60, null], "600 K": [-476, -281, -119, null], "900 K": [-538, -342, -168, null]}, "seebeck_coefficient_with_scattering_by_density_of_states_microvolt_per_K": {"300 K": [-335, -153, -34, null], "600 K": [-423, -230, -67, null], "900 K": [-473, -278, -102, null]}, "seebeck_coefficient_by_axis_microvolt_per_K": {"a": {"300 K": [-382, -194, -59, null], "600 K": [-475, -280, -117, null], "900 K": [-536, -340, -166, null]}, "c": {"300 K": [-384, -195, -62, null], "600 K": [-479, -285, -124, null], "900 K": [-544, -349, -175, null]}}, "conductivity_over_relaxation_time_1e18_per_ohm_m_s": {"300 K": [0.067, 0.67, 6.4, null], "600 K": [0.065, 0.65, 6.3, null], "900 K": [0.064, 0.64, 6.2, null]}, "conductivity_over_relaxation_time_by_axis_1e18_per_ohm_m_s": {"a": {"300 K": [0.076, 0.76, 7.2, null], "600 K": [0.074, 0.74, 7.1, null], "900 K": [0.072, 0.72, 6.9, null]}, "c": {"300 K": [0.048, 0.48, 4.8, null], "600 K": [0.048, 0.48, 4.8, null], "900 K": [0.048, 0.48, 4.8, null]}}, "fermi_level_above_the_conduction_band_bottom_eV": {"300 K": [-0.05, 0.02, 0.18, null], "600 K": [-0.16, -0.03, 0.16, null], "900 K": [-0.28, -0.1, 0.13, null]}, "conductivity_mass_in_electron_masses": {"300 K": [0.42, 0.42, 0.44, null], "600 K": [0.43, 0.43, 0.45, null], "900 K": [0.44, 0.44, 0.45, null]}, "seebeck_mass_in_electron_masses": {"300 K": [0.42, 0.42, 0.44, null], "600 K": [0.44, 0.44, 0.48, null], "900 K": [0.47, 0.48, 0.52, null]}, "highest_power_factor_over_relaxation_time_1e10_W_per_m_K2_s": {"300 K": 3.1, "600 K": 11, "900 K": 23}, "doping_at_that_power_factor_per_cm3": {"300 K": 4e+20, "600 K": 4e+20, "900 K": 5e+20}, "seebeck_coefficient_at_that_power_factor_microvolt_per_K": {"300 K": -38, "600 K": -67, "900 K": -90}, "with_a_coefficient_of_at_least_100_microvolt_per_K": {"highest_power_factor_over_relaxation_time_1e10_W_per_m_K2_s": {"300 K": 2.8, "600 K": 9.4, "900 K": 22}, "doping_at_that_power_factor_per_cm3": {"300 K": 3e+19, "600 K": 1e+20, "900 K": 4e+20}, "seebeck_coefficient_at_that_power_factor_microvolt_per_K": {"300 K": -129, "600 K": -101, "900 K": -101}}, "gap_of_these_bands_eV": 2.12}, "structure": {"cell": {"a": 4.461, "c": 7.692}, "sites": [["Cu", "4a", 0, 0, 0], ["P", "4b", 0, 0, 0.5], ["N", "8d", 0.3341, 0.25, 0.125]], "relaxed_in": "r²SCAN", "starting_structure": "a calculated one from the Materials Project"}, "ground_state": {"method": "r²SCAN", "program": "dft", "energy_above_hull_meV_per_atom": 16, "magnetic_order": "none"}, "notes_on_the_results": {"notes": ["The bands have a gap of 2.12 eV, against a gap of 2.13 eV without spin–orbit coupling.", "Within 0.3 eV of their bottom, the conduction bands have minima at Γ (one valley) and at Γ (one valley, 0.26 eV higher).", "A null Seebeck coefficient at one doping is where the Fermi level would lie over 0.5 eV beyond the gap, which wasn't calculated.", "The highest power factor is sought among the dopings of 10¹⁷ to 10²¹ per cm³ that give the coefficient the carriers' own sign, and leave the Fermi level within 0.5 eV of the gap. At 300, 600 and 900 K its coefficient is under 100 μV/K in size, so the carriers' own conduction of heat would leave a poor thermoelectric."]}, "run_times": {"this_property": ["r²SCAN+SOC single point with band energies, 2 runs (8 atoms, 5×5×5 k-mesh): 12 s (bands at 110 k-points) and 13 s (bands at 66 k-points) on 16 vCPUs (AMD EPYC).", "r²SCAN+SOC single point with band energies (8 atoms, 5×5×5 k-mesh, bands at 19 k-points): 32 s on 4 vCPUs (AMD EPYC).", "BoltzTraP2, band interpolation and Boltzmann transport (8 atoms, 16 bands, 155 irreducible k-points): 11 s on 4 vCPUs (AMD EPYC).", "BoltzTraP2, band interpolation and search for valleys (8 atoms, 16 bands, 155 irreducible k-points): 4 s on 4 vCPUs (AMD EPYC).", "Together these used 9.8 vCPU-minutes."]}}